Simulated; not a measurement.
{"formula": "MgZnPdO4", "space_group": "Imma", "property": "dielectric response", "method": {"name": "r²SCAN perturbation theory, at 0 K", "program": "dft", "known_error": "In our tests against measurements, in r²SCAN, electronic permittivities over 5, in transition metals' compounds, were typically 16% too high (12 crystals), and static ones under 20 in those compounds were 13% off (10, mostly measured at room temperature)."}, "notes": ["In our tests on crystals that have gaps under 1.5 eV and no Pb or Bi, the electronic permittivity was up to 40% off.", "The indices and the reflectance, at normal incidence, hold well below the gap and above the vibrations, and the polarisability is by Clausius and Mossotti's relation. A single permittivity is a mean over directions, and the single index and the reflectance follow from the mean electronic permittivity. The principal indices are listed lowest first, and the birefringence is their spread.", "Tensors have x along a and y in the plane of a and b, and a Born tensor is that of the atom at its site's listed position, with a row for each direction of the field. An element's sites are numbered in the structure's order.", "The listed frequencies are harmonic, at Γ and transverse, with each degenerate set given once. Stability away from Γ wasn't calculated.", "The remaining notes are on the crystal's structure and ground state.", "The gap of an oxide of Zn, Cd, In or tetravalent Sn in r²SCAN is often half the real one."], "caution": "Some of these results are doubtful; see the notes after them.", "structure": {"cell": {"a": 5.909, "b": 6.044, "c": 8.466}, "sites": [["Mg", "4c", 0.25, 0.25, 0.25], ["Zn", "4e", 0, 0.25, 0.6468], ["Pd", "4a", 0, 0, 0], ["O", "8h", 0, 0.0209, 0.2368], ["O", "8i", 0.2274, 0.25, 0.0026]], "relaxed_in": "r²SCAN", "starting_structure": "a calculated one from the Alexandria database"}, "values": {"static_permittivity": 10.7, "electronic_permittivity": 5.78, "ionic_permittivity": 4.89, "refractive_index": 2.41, "principal_refractive_indices": [2.215, 2.374, 2.611], "birefringence": 0.396, "reflectance_below_the_gap": 0.17, "electronic_polarisability_Å3_per_formula_unit": 11.1, "static_permittivity_tensor": [[11.5, 0, 0], [0, 10.7, 0], [0, 0, 9.78]], "electronic_permittivity_tensor": [[4.9, 0, 0], [0, 6.82, 0], [0, 0, 5.63]], "born_charges_e": [{"site": "Mg", "mean": 1.93, "tensor": [[1.96, 0, 0.82], [0, 2.0, 0], [1.31, 0, 1.83]]}, {"site": "Zn", "mean": 2.32, "tensor": [[2.75, 0, 0], [0, 1.77, 0], [0, 0, 2.43]]}, {"site": "Pd", "mean": 2.72, "tensor": [[1.39, 0, 0], [0, 4.44, 0.02], [0, 0.07, 2.33]]}, {"site": "O1", "mean": -1.69, "tensor": [[-1.17, 0, 0], [0, -1.44, 0.16], [0, 0.1, -2.45]]}, {"site": "O2", "mean": -1.79, "tensor": [[-1.88, 0, 0.1], [0, -2.66, 0], [0.23, 0, -0.84]]}], "infrared_active_frequencies_cm-1": [137, 170, 173, 192, 195, 300, 326, 348, 372, 455, 458, 476, 492, 499, 526, 544, 582, 584, 615, 661], "permittivity_that_each_adds": [1.48, 0.03, 0.41, 0.11, 0.0, 0.09, 0.15, 0.01, 0.03, 0.02, 0.32, 0.03, 0.34, 0.0, 1.01, 0.43, 0.21, 0.03, 0.12, 0.06], "other_optical_frequencies_cm-1": [147, 161, 177, 197, 312, 330, 347, 376, 458, 474, 481, 497, 511, 513, 517, 529, 563, 602, 648], "highest_polar_longitudinal_frequency_cm-1": 687}, "ground_state": {"method": "r²SCAN", "program": "dft", "energy_above_hull_meV_per_atom": 0, "magnetic_order": "none"}, "notes_on_the_results": {"notes": ["The k-mesh may be coarse for the vibrations. It wasn't refined further, since a small error in their forces would change the static permittivity by under 4%.", "The least direct gap is only 1.06 eV in r²SCAN, whose gaps are usually too narrow, so the electronic permittivity and the figures that grow with it may be too large. In our tests r²SCAN's ε∞ was 7% above measurement in GaAs, but 29% in Cu₂O, whose band edge has d states.", "Of the 4.89 that the ions add to the mean permittivity, 1.48 comes from the vibration at 137 cm⁻¹ (kinetic energy 72% Zn, 11% O and 11% Pd), 1.01 from that at 526 cm⁻¹ (75% O and 23% Pd) and 0.43 from that at 544 cm⁻¹ (77% O and 22% Pd). The polar vibrations' mean frequency, weighted by what each adds and taken over inverse squares, is 213 cm⁻¹.", "The lowest optical vibration's kinetic energy is 72% Zn, 11% O and 11% Pd, and the highest one's 88% O.", "The structure's symmetry forbids piezoelectricity."]}, "run_times": {"this_property": ["r²SCAN DFPT Γ-point phonons, permittivity and Born charges with their ground state (14 atoms, 144 k-points, further k-points of its own for the field's response): 52 s on 16 vCPUs (Intel Xeon)."]}}